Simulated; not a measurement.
{"formula": "Cs2Ag2NpSe4", "space_group": "C2/m", "property": "refractive index and optical absorption", "method": {"name": "r²SCAN+rVV10 by independent particles, moved to HSE06's gap, without excitons, local fields, phonons or spin–orbit coupling", "program": "dft", "known_error": "We have no test on magnets, and in our tests on 54 other crystals with direct gaps over 1.2 eV, it missed the refractive index measured below the gap by 3% on average."}, "notes": ["In a magnet one shift for all transitions is crude, and those within an ion's own shell, which colour many such crystals, are missing. With Np, spin–orbit coupling could lower the edge by anything from almost nothing to about 1.2 eV, and no value from this spectrum is corrected for that. If p, d or f levels of Np form a band edge, spin–orbit coupling mixes them, which can brighten a weak or forbidden transition, though not one that parity forbids, and can shrink the spread between polarisations. r²SCAN+rVV10 misplaces the f levels of Np, so the transitions from or to them are unreliable.", "Spin–orbit coupling, which is left out, splits a partly filled f shell, and may change the gap and this spectrum markedly.", "The onsets share the error of HSE06's gap. We have no test on such magnets, and in our tests on four magnetic dioxides of actinides HSE06 missed the measured gap by 0.3 eV on average.", "The remaining notes are on the crystal's structure and ground state.", "A partly filled 5f shell has several states in r²SCAN, and a calculation can end in one that is up to 0.1 eV per atom above the lowest, with another gap and another ranking of the magnetic orders.", "The ground state's moments on neptunium are the spins alone, without the orbital moments that spin–orbit coupling brings. The real moments on neptunium, and their order, may be quite different, or they may vanish.", "r²SCAN puts the filled 5f levels of neptunium too high and the empty ones too low, so the real gap may be much wider than r²SCAN's.", "r²SCAN+rVV10 can choose the wrong magnetic order, or give one to a crystal that really has none."], "caution": "Some of these results are doubtful; see the notes after them.", "structure": {"cell": {"a": 15.562, "b": 4.276, "c": 8.418, "beta": 108.74}, "sites": [["Cs", "4i", 0.1357, 0, 0.5681], ["Ag", "4i", 0.318, 0, 0.0189], ["Np", "2a", 0, 0, 0], ["Se", "4i", 0.1885, 0, 0.1784], ["Se", "4i", 0.487, 0, 0.223]], "relaxed_in": "r²SCAN+rVV10", "starting_structure": "a calculated one from the Alexandria database"}, "values": {"refractive_index_at_long_wavelengths": 2.47, "electronic_permittivity": 6.12, "refractive_index_at_589_nm": 2.79, "refractive_index_at_589_nm_by_polarisation": {"nearly perpendicular to the ab plane": 2.49, "nearly perpendicular to the ac plane": 2.82, "at 7° from a": 3.03}, "birefringence_at_long_wavelengths": 0.279, "birefringence_at_589_nm": 0.533, "abbe_number": null, "onset_of_direct_absorption_at_1_per_μm_eV": 1.71, "onset_above_band_gap_eV": 0.28, "onset_of_direct_absorption_at_10_per_μm_eV": 2.28, "direct_absorption_at_589_nm_per_μm": 4.3, "efficiency_of_an_ideal_solar_cell_0.5_μm_thick_by_direct_absorption_percent": 23.6}, "ground_state": {"method": "r²SCAN+rVV10", "program": "dft", "energy_above_hull_meV_per_atom": 0, "magnetic_order": "antiferromagnetic"}, "notes_on_the_results": {"notes": ["Every transition is moved up by 0.72 eV, which makes the least direct gap 1.57 eV, as in HSE06. The band gap in HSE06 is 1.43 eV, and without phonons nothing is absorbed between the two.", "The transition across r²SCAN+rVV10's least direct gap is forbidden or nearly so: its Kane energy 2|p|²/m is under 0.01 eV. The first transition at that point whose mean Kane energy is 1 eV or more lies 2.14 eV higher.", "Some polarisation reaches 1 per μm at 1.64 eV, and at 2.01 eV all of them do, a spread of 0.37 eV. The first polarisation lies at 15° from b and the last at 6° from c, 86° apart.", "Up to 9 eV, the mean ε₂, smoothed by 0.1 eV, has peaks of 2.2 at 2.3 eV, 5.7 at 4.2 eV, 5.7 at 5.6 eV and 5.7 at 6.4 eV.", "Light of 589 nm lies above the direct gap, so the index there is the real part of a complex one, which we haven't tested and which can change fast with the wavelength. The mean index rises by 0.0303 from 656 to 486 nm, for an Abbe number of 59.2, which doesn't count, since the crystal absorbs at or near those wavelengths.", "Sunlight (AM1.5G) offers 31.6 mA/cm² above the band gap of 1.43 eV, of which a film 500 nm thick on a mirror, with no reflection at its front, absorbs 22.8 by direct transitions. With only the radiative loss of a perfect absorber with that gap, a film's efficiency would be 23.6%."]}, "run_times": {"this_property": ["HSE06 single point with band energies (18 atoms, 18 k-points, bands at 10 k-points, spin-polarised): 29 min on 32 vCPUs (Intel Xeon).", "PBEsol+U single point, 2 runs (18 atoms, 8 k-points, spin-polarised): 34 s to 24 min each on 4 vCPUs (Intel Xeon).", "PBEsol+U search for the lowest filling of the orbitals (18 atoms, 8 k-points, spin-polarised, light settings): 8.8 min on 4 vCPUs (Intel Xeon).", "HSE06 single point with band energies, with its SCF unconverged, 2 runs (18 atoms, 18 k-points, bands at 10 k-points, spin-polarised): 5.6 to 10 min each on 32 vCPUs (Intel Xeon).", "r²SCAN+rVV10 single point with independent-particle optics, with its SCF unconverged, 2 runs (18 atoms, 80 k-points, spin-polarised): 11 min (1 k-point for the optics, 53 empty bands) and 12 min (118 empty bands) on 16 vCPUs (Intel Xeon).", "r²SCAN+rVV10 single point with independent-particle optics, 2 runs (18 atoms, 80 k-points, spin-polarised): 6.2 min (1 k-point for the optics, 53 empty bands) and 78 min (118 empty bands, k·p interpolation between the k-points) on 16 vCPUs.", "Together these used 54 vCPU-hours."]}}